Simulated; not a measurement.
{"material": "amorphous SiO₂/largely crystalline HfO₂ with an oxide layer of 75% Y and 25% B", "family": "dipole layers between amorphous silica and largely crystalline hafnia", "design": {"dopant": "Y", "codopant": "B", "share": 25}, "added_cations_1e14_per_cm2": {"B": 1.81, "Y": 5.44}, "method": "Learned potentials made this structure. NEP89 quenched the two films, and PET-MAD relaxed them, and then, with every mass set to 25 u, melted the middle of the stack at 5000 K, held it at 3200 K for 4.5 ps, cooled it to 1400 K in 9 ps and then to 100 K, and relaxed it. r²SCAN at 500 eV (PAW, Γ point, dipole correction) then relaxed it for up to 12 steps, towards 0.12 eV/Å. Atoms tagged 0 stayed where the potentials put them, and those tagged 2 moved as one body. The undoped stacks' and crystalline oxides' values were calculated beforehand in the DFT code, with the same PAW files. A threshold shift is the vacuum step of a blank, which is the same stack with a layer of HfO₂, less this stack's.", "check_against_measurements": "This method missed its check: for six elements, differences between mean shifts were 0.32 V off, where 0.25 was allowed and predicting no change gives 0.44. That supports a large change's direction, and not its size. The other quantities are unchecked. No measured shift was compared for B. Measured with Y alone, in other stacks: −0.14 V for 0.1 nm of its oxide, and −0.22 V for 0.7 nm (Zheng et al., IEEE Transactions on Electron Devices, 2022).", "limits": "There is no silicon channel, gate metal or fixed charge, and the layer was put at the interface by hand. The potentials have no explicit long-range electrostatics. PET-MAD's energies favour large dipoles more than r²SCAN's do, so it probably exaggerates differences between layers. The slab's free faces can set its gap. The melt's height is fixed by an assumed volume for each oxide, which the added thickness mostly repeats.", "note": "This is one small glass. Its step scatters from glass to glass by 0.6 to 1.2 V, depending on the layer, so only the mean of many is a prediction. A state's shares are as the DFT code divides it among the atoms, and another division would give other shares.", "zero_of_the_shifts": "The blank only adds HfO₂ to HfO₂, which should shift nothing, yet its vacuum step lies 0.26 ± 0.05 V from that of the stack with no layer, for an unknown cause. So the zero of these shifts is unsure by about that much, and those from the blank were mostly more negative than the measured ones.", "threshold_shift_of_all_cells_V": {"mean": -0.289, "standard_error": 0.069, "cells": 127, "mean_from_the_stack_with_no_layer": -0.021}, "r2SCAN": {"vacuum_step_hafnia_less_silica_eV": -1.063, "slab_gap_eV": 4.283, "highest_filled_state_shares": {"O": 0.93, "Si": 0.01, "Hf": 0.0, "Y": 0.05, "B": 0.0}, "lowest_empty_state_shares": {"O": 0.4, "Si": 0.0, "Hf": 0.59, "Y": 0.0, "B": 0.0}, "threshold_shift_V": 0.009, "largest_force_left_eV_per_angstrom": 0.496, "dopants": {"B": {"effective_coordination_number": 2.89, "oxygen_bond_angstrom": 1.367, "share_of_its_oxygens_on_Si": 0.0, "share_of_its_oxygens_on_Hf": 0.33}, "Y": {"effective_coordination_number": 4.88, "oxygen_bond_angstrom": 2.243, "share_of_its_oxygens_on_Si": 0.23, "share_of_its_oxygens_on_Hf": 0.59}}, "Si_O_Si_bridges": 47, "oxygens_on_one_Si": 3, "O_O_bonds": 0}, "structure_from_the_learned_potentials": {"cell_angstrom": [10.5, 10.5, 29.0], "elements": "O Si O O O Si Si Si Si O O Si O O Si O O Si O O O Si O O O O O Si Si Si O O O O O Si O Si O Si O O O Si Si O O O Si Si O O Si O Si O O O O O O Si O O Si O O O O O O Si Hf O O Hf O Hf O Hf O O Hf O Hf O O O O O Hf Hf Hf O O Hf O O O Hf O Hf O Hf O O O O Hf Hf Hf Hf O Hf O O O Hf O O O O O Hf O Hf O O O O Hf O O O O Hf O O O O O Hf O O Y O O B O Y Y O O O B O O Y O O O Y O Y", "tags": "00010110100001111010110111100011010001011100000110011110100001100101011122221121112222111111222122112222111122111222211221212211111221112122221111111111111111111111", "positions_angstrom": [[9.705, 2.914, 5.243], [5.353, 4.503, 6.654], [2.316, 9.972, 5.768], [6.267, 3.799, 10.67], [0.91, 6.389, 7.583], [8.901, 6.225, 12.154], [4.956, 10.405, 11.733], [0.956, 6.766, 5.984], [1.367, 7.161, 11.609], [6.154, 0.969, 7.849], [7.594, 1.298, 5.681], [10.492, 2.656, 8.393], [0.578, 3.699, 7.298], [7.363, 8.67, 10.16], [6.006, 2.218, 10.66], [1.394, 7.256, 9.985], [1.75, 10.221, 10.422], [9.18, 1.547, 6.019], [5.024, 10.088, 10.137], [6.654, 5.392, 6.274], [0.981, 3.785, 11.698], [1.929, 10.102, 12.051], [1.204, 1.643, 8.771], [4.734, 7.195, 15.65], [8.405, 10.142, 12.06], [5.492, 1.488, 12.075], [7.821, 7.5, 12.516], [7.882, 5.614, 7.28], [3.874, 9.891, 6.304], [2.011, 6.292, 8.769], [10.471, 6.784, 12.446], [6.32, 6.298, 9.867], [5.508, 2.968, 6.137], [2.375, 5.978, 12.047], [10.183, 0.298, 5.67], [0.75, 9.684, 6.233], [4.953, 0.424, 5.601], [7.68, 7.187, 9.573], [9.308, 1.839, 7.618], [2.391, 4.525, 11.273], [9.755, 0.22, 9.86], [3.609, 3.719, 11.906], [0.666, 5.363, 5.161], [6.073, 1.426, 6.283], [3.725, 6.947, 6.466], [9.153, 5.271, 6.435], [5.13, 4.514, 8.275], [2.32, 4.908, 9.641], [9.949, 3.499, 11.266], [10.303, 4.247, 5.976], [4.221, 5.457, 6.009], [9.899, 3.414, 9.658], [0.763, 0.128, 9.214], [7.391, 1.418, 10.348], [6.305, 4.764, 9.368], [3.804, 10.355, 7.868], [9.463, 2.043, 11.827], [2.442, 7.147, 5.53], [4.506, 8.368, 6.229], [0.769, 9.697, 7.866], [0.193, 8.203, 5.767], [7.41, 8.872, 11.784], [5.97, 9.346, 12.409], [7.91, 7.113, 7.93], [4.909, 0.551, 8.818], [0.996, 0.484, 12.971], [7.689, 4.542, 8.501], [4.78, 1.978, 9.61], [3.37, 6.848, 8.063], [3.505, 10.439, 12.381], [8.888, 6.604, 10.462], [8.778, 0.826, 11.0], [0.966, 6.592, 23.4], [0.958, 2.589, 21.832], [0.966, 5.115, 22.017], [4.464, 1.338, 23.413], [9.762, 3.764, 20.122], [2.725, 10.284, 18.602], [2.716, 5.441, 23.833], [0.994, 2.328, 19.673], [4.493, 3.771, 18.167], [7.703, 8.757, 18.03], [6.213, 4.001, 22.306], [6.216, 0.189, 23.839], [0.962, 1.334, 23.412], [7.962, 10.368, 22.018], [9.699, 1.279, 19.79], [6.327, 6.478, 19.595], [2.741, 8.966, 20.198], [6.238, 1.253, 19.867], [6.163, 4.921, 18.311], [4.461, 2.378, 19.697], [7.964, 6.59, 23.403], [4.46, 7.838, 21.825], [0.964, 10.37, 22.011], [9.91, 4.886, 18.304], [2.713, 2.631, 23.787], [7.959, 2.591, 21.827], [1.122, 8.936, 18.22], [8.1, 4.457, 15.297], [6.216, 7.881, 23.78], [7.963, 1.339, 23.411], [4.465, 10.366, 22.024], [2.714, 3.999, 22.311], [9.418, 6.465, 19.473], [7.826, 1.106, 17.911], [2.726, 3.734, 20.119], [1.161, 0.999, 18.016], [6.214, 9.252, 22.308], [9.713, 9.255, 22.297], [6.094, 10.322, 18.346], [2.7, 5.024, 18.349], [8.712, 5.735, 13.89], [4.464, 6.585, 23.408], [2.708, 7.884, 23.778], [9.706, 2.635, 23.789], [7.96, 7.84, 21.818], [0.964, 7.602, 19.652], [1.056, 3.676, 18.128], [9.715, 5.446, 23.831], [4.463, 5.114, 22.017], [6.284, 10.136, 16.251], [9.714, 7.886, 23.768], [4.488, 7.634, 19.67], [4.46, 2.587, 21.828], [2.712, 9.252, 22.303], [8.858, 8.26, 15.294], [2.713, 1.188, 20.06], [2.809, 6.468, 19.828], [6.176, 9.027, 20.157], [7.938, 7.77, 19.759], [9.715, 0.191, 23.828], [6.214, 5.439, 23.831], [9.692, 8.94, 20.128], [9.576, 0.031, 15.809], [7.974, 2.392, 19.655], [2.709, 0.189, 23.832], [6.96, 5.688, 16.567], [7.963, 5.118, 22.015], [0.966, 7.84, 21.814], [6.211, 2.632, 23.782], [9.712, 4.003, 22.312], [6.234, 3.765, 20.122], [4.381, 0.988, 18.148], [6.727, 7.971, 16.039], [6.494, 3.13, 14.937], [2.658, 2.361, 14.738], [4.028, 6.441, 16.473], [9.693, 5.314, 16.33], [9.786, 10.273, 18.224], [0.711, 1.555, 14.791], [0.998, 6.191, 18.193], [7.99, 3.852, 18.135], [9.26, 2.766, 15.2], [9.858, 9.222, 15.404], [1.803, 8.511, 12.334], [2.923, 5.654, 16.317], [7.616, 1.29, 15.722], [4.418, 8.986, 18.208], [4.5, 6.316, 17.888], [8.926, 4.588, 11.819], [0.022, 6.753, 14.902], [0.627, 8.817, 15.209], [4.337, 2.938, 13.772]]}, "structure_after_r2SCAN": {"cell_angstrom": [10.5, 10.5, 29.0], "elements": "O Si O O O Si Si Si Si O O Si O O Si O O Si O O O Si O O O O O Si Si Si O O O O O Si O Si O Si O O O Si Si O O O Si Si O O Si O Si O O O O O O Si O O Si O O O O O O Si Hf O O Hf O Hf O Hf O O Hf O Hf O O O O O Hf Hf Hf O O Hf O O O Hf O Hf O Hf O O O O Hf Hf Hf Hf O Hf O O O Hf O O O O O Hf O Hf O O O O Hf O O O O Hf O O O O O Hf O O Y O O B O Y Y O O O B O O Y O O O Y O Y", "tags": "00010110100001111010110111100011010001011100000110011110100001100101011122221121112222111111222122112222111122111222211221212211111221112122221111111111111111111111", "positions_angstrom": [[9.705, 2.914, 5.243], [5.353, 4.503, 6.654], [2.316, 9.972, 5.768], [6.306, 3.806, 10.661], [0.91, 6.389, 7.583], [8.945, 6.246, 12.105], [5.007, 10.435, 11.71], [0.956, 6.766, 5.984], [1.401, 7.195, 11.494], [6.154, 0.969, 7.849], [7.594, 1.298, 5.681], [10.492, 2.656, 8.393], [0.578, 3.699, 7.298], [7.43, 8.71, 10.105], [6.041, 2.223, 10.619], [1.396, 7.302, 9.899], [1.856, 10.211, 10.326], [9.18, 1.547, 6.019], [5.081, 10.086, 10.112], [6.654, 5.392, 6.274], [1.088, 3.718, 11.676], [2.018, 10.116, 11.958], [1.204, 1.643, 8.771], [5.44, 6.576, 14.69], [8.365, 10.258, 12.062], [5.603, 1.472, 12.021], [7.902, 7.632, 12.494], [7.882, 5.614, 7.28], [3.874, 9.891, 6.304], [2.011, 6.292, 8.769], [10.503, 6.818, 12.268], [6.279, 6.321, 9.841], [5.508, 2.968, 6.137], [2.33, 5.986, 12.052], [10.183, 0.298, 5.67], [0.75, 9.684, 6.233], [4.953, 0.424, 5.601], [7.64, 7.196, 9.548], [9.308, 1.839, 7.618], [2.464, 4.525, 11.263], [9.794, 0.177, 9.862], [3.741, 3.822, 11.855], [0.666, 5.363, 5.161], [6.073, 1.426, 6.283], [3.725, 6.947, 6.466], [9.153, 5.271, 6.435], [5.13, 4.514, 8.275], [2.323, 4.933, 9.643], [10.047, 3.481, 11.257], [10.303, 4.247, 5.976], [4.221, 5.457, 6.009], [9.936, 3.444, 9.649], [0.798, 0.124, 9.201], [7.441, 1.46, 10.237], [6.302, 4.771, 9.366], [3.804, 10.355, 7.868], [9.482, 2.048, 11.775], [2.442, 7.147, 5.53], [4.506, 8.368, 6.229], [0.769, 9.697, 7.866], [0.193, 8.203, 5.767], [7.426, 8.953, 11.711], [5.99, 9.328, 12.354], [7.91, 7.113, 7.93], [4.909, 0.551, 8.818], [1.077, 0.526, 12.816], [7.689, 4.542, 8.501], [4.784, 1.984, 9.6], [3.37, 6.848, 8.063], [3.569, 10.402, 12.33], [8.807, 6.549, 10.44], [8.797, 0.869, 10.923], [1.508, 6.226, 22.498], [1.499, 2.224, 20.93], [1.507, 4.749, 21.114], [5.006, 0.972, 22.51], [10.317, 3.394, 19.231], [3.254, 9.917, 17.66], [3.257, 5.075, 22.93], [1.515, 1.953, 18.787], [5.032, 3.415, 17.334], [8.307, 8.461, 17.216], [6.755, 3.635, 21.404], [6.758, -0.176, 22.936], [1.504, 0.969, 22.51], [8.504, 10.002, 21.116], [10.221, 0.923, 18.906], [6.802, 6.117, 18.86], [3.312, 8.61, 19.292], [6.763, 0.871, 18.98], [6.678, 4.6, 17.583], [5.001, 1.96, 18.795], [8.506, 6.225, 22.501], [5.002, 7.473, 20.922], [1.506, 10.004, 21.108], [10.471, 4.548, 17.496], [3.254, 2.266, 22.884], [8.501, 2.225, 20.924], [1.622, 8.614, 17.44], [8.516, 4.144, 14.864], [6.758, 7.515, 22.878], [8.505, 0.974, 22.508], [5.007, 10.0, 21.121], [3.256, 3.634, 21.408], [10.032, 6.132, 18.629], [8.307, 0.788, 17.024], [3.239, 3.361, 19.212], [1.667, 0.672, 17.057], [6.755, 8.887, 21.406], [10.255, 8.89, 21.394], [6.647, 9.93, 17.398], [3.249, 4.621, 17.506], [8.67, 5.844, 13.738], [5.006, 6.22, 22.505], [3.249, 7.518, 22.875], [10.248, 2.27, 22.886], [8.501, 7.475, 20.915], [1.503, 7.232, 18.782], [1.585, 3.31, 17.232], [10.257, 5.08, 22.928], [5.005, 4.749, 21.115], [6.9, 9.696, 15.363], [10.256, 7.52, 22.865], [4.999, 7.308, 18.785], [5.002, 2.221, 20.925], [3.254, 8.886, 21.4], [9.63, 7.995, 14.756], [3.227, 0.807, 19.13], [3.34, 6.081, 18.953], [6.702, 8.662, 19.244], [8.462, 7.392, 18.871], [10.257, -0.174, 22.926], [6.756, 5.074, 22.929], [10.197, 8.57, 19.27], [10.096, -0.214, 15.138], [8.483, 2.008, 18.737], [3.251, -0.177, 22.929], [7.625, 5.576, 16.116], [8.505, 4.752, 21.113], [1.508, 7.474, 20.912], [6.753, 2.266, 22.879], [10.254, 3.637, 21.409], [6.8, 3.373, 19.252], [4.921, 0.627, 17.235], [7.443, 7.51, 14.978], [6.917, 2.938, 14.537], [3.133, 2.253, 14.549], [4.718, 5.932, 15.573], [10.338, 4.9, 15.535], [10.227, 9.881, 17.389], [1.208, 1.487, 14.772], [1.593, 5.871, 17.206], [8.534, 3.554, 17.249], [9.67, 2.492, 14.694], [10.557, 9.018, 14.808], [1.872, 8.518, 12.205], [3.687, 5.028, 15.352], [8.112, 0.924, 14.746], [4.924, 8.618, 17.282], [4.998, 5.948, 17.0], [9.058, 4.577, 11.842], [0.749, 6.552, 14.521], [1.339, 8.648, 14.792], [4.605, 3.357, 13.84]]}, "run_times": ["melt and quench of 2 cells with the learned potential PET-MAD, 64 runs (164 atoms): 1,966 to 5,581 s each on 4 vCPUs (AMD EPYC, Intel Xeon).", "r²SCAN relaxation, 127 runs (164 atoms): 121 to 955 s each on 16 vCPUs (AMD EPYC, Intel Xeon).", "HSE06 single point, 4 runs (164 atoms): 541 to 671 s each on 16 vCPUs (AMD EPYC)."]}